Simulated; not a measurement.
{"formula": "Pd8SnSb2", "space_group": "Cm", "property": "Mössbauer parameters", "of": {"nucleus": "121Sb"}, "method": {"name": "r²SCAN", "program": "dft", "known_error": "In our tests its isomer shifts missed 16 measured ones by 0.5 mm/s on average, and its quadrupole couplings missed 83 measured ones of various elements, three of them Sb's, by 10% in the median."}, "notes": ["The parameters are for atoms at rest. Velocities are for the γ ray of 37.13 keV. The coupling is eQVzz, for the ground level's tabulated quadrupole moment Q of −543 mb (Stone, IAEA, INDC(NDS)-0833, 2021).", "The isomer shift is against InSb, from the density at the nucleus by a straight line that is fitted to the measured shifts of 16 sites. In our tests that line put InSb itself at +0.47 mm/s, and not at zero. How well it ranks similar crystals hasn't been tested.", "Spin–orbit coupling is left out, which can move the gradients at and beside Sn and Sb. In our tests it moved some heavy elements' by next to nothing, and Bi's in Bi₂Se₃ by over half.", "Where the asymmetry is near 1, the signs and Vzz's axis say little."], "values": {"sites": {"Sb": {"isomer_shift_mm_per_s": 1.83, "quadrupole_coupling_mm_per_s": 3.52, "Vzz_1e21_V_per_m2": -8.03, "asymmetry": 0.82, "Vzz_axis": "at 31° to its shortest bond (to Pd)"}}}, "structure": {"cell": {"a": 7.758, "b": 13.012, "c": 4.384, "beta": 123.08}, "sites": [["Pd", "2a", 0, 0, 0], ["Pd", "2a", 0.2952, 0, 0.7749], ["Pd", "4b", 0.1352, 0.3751, 0.0926], ["Pd", "4b", 0.321, 0.1571, 0.2773], ["Pd", "4b", 0.3487, 0.2953, 0.8025], ["Sn", "2a", 0.5912, 0, 0.5514], ["Sb", "4b", 0.0511, 0.1575, 0.5031]], "relaxed_in": "r²SCAN", "starting_structure": "a calculated one from the Alexandria database"}, "ground_state": {"method": "r²SCAN", "program": "dft", "energy_above_hull_meV_per_atom": 32, "magnetic_order": "none"}, "notes_on_the_results": {"notes": ["By Löwdin's projections, Sb's valence shell holds 1.53 s and 3.33 p electrons, of which the p orbital along the axis of Vzz holds 1.15 electrons, and the two across it 1.09 each on average. These counts move charge from anions to cations, so they compare only between sites with like neighbours, and to about 0.03 electron. In our tests an imbalance of under 0.2 electron followed the gradient poorly. In a few test crystals an s electron was worth about −19 mm/s of shift, and a p electron +1."]}, "run_times": {"this_property": ["r²SCAN single point with electric field gradients, 2 runs (11 atoms): 26 s (539 k-points) and 64 s (1,024 k-points) on 16 vCPUs (Intel Xeon).", "r²SCAN single point (11 atoms, 480 k-points): 40 s on 16 vCPUs (Intel Xeon).", "Together these used 35 vCPU-minutes."]}}